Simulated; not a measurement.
{"material": "amorphous Si₀.₈Al₀.₂O₁.₉ on Si", "family": "amorphous insulators on silicon, germanium and other cubic channels", "design": {"channel": "Si", "host": "Si", "guest": "Al", "share": 0.2, "nitrogen": 0}, "what": "one cell of amorphous Si₀.₈Al₀.₂O₁.₉", "formula": "Al8O76Si32", "method": "Quenched from the melt with the learned potential PET-MAD, which also gave the vibrations, and relaxed with its cell in r²SCAN (our DFT code). The gap with vibrations is from one snapshot, so its difference from the gap at rest is noisy. A gap is at Γ. It passes over one filled level for every 20 anions, and up to as many empty ones that are spread over fewer than ten atoms. The optical permittivity is from r²SCAN in VASP.", "check_against_measurements": {"summary": "This method failed its check, against internal photoemission from one group on 12 channels and photoemission from seven groups on silicon. Between channels, a change in the insulator's conduction edge over the channel's valence edge was 0.68 eV off (root mean square), where 0.5 was allowed and predicting no change gives 0.70. A change of insulator was 0.69 eV off for electrons, against 0.64, and 0.87 for holes, against 0.92. Without silica, both were about twice as far off as predicting no change. Against internal photoemission, the conduction edges of insulators other than silica lay 0.5 eV too low on silicon, on average, and 0.5 eV too high on germanium. Barriers for holes were 0.7 eV too high on average, and Al₂O₃'s and HfO₂'s on silicon 0.9 to 2.3 eV too high. Nine of the alloy channels weren't compared, SiGe among them. The channel's gap, which the barrier for electrons subtracts, is unchecked, as are the density, the permittivity and the bonds.", "properties": {}}, "caveats": ["By our own rule, a cell is partly crystallised if its cations' strongest Bragg peak is over half a perfect crystal's. Glassy ones have 0.15 to 0.4 of it, and some lie between.", "The hybrid's gaps of these glasses can miss those of real films by about 2 eV either way. Silica's is 9.9 eV against a measured 8.9 (Afanas'ev and Stesmans, 2000)."], "quench_ps": 13.8, "partly_crystallised": false, "density_g_cm3": 2.165, "optical_permittivity_zz": 2.111, "gap_ev": {"r2scan": 5.516, "hse06": 6.62, "dielectric_dependent_pbe0": 9.702, "dielectric_dependent_pbe0_with_vibrations": 9.284}, "cations": {"Al": {"anions_around": 3.875, "median_bond_angstrom": 1.728}, "Si": {"anions_around": 4.0, "median_bond_angstrom": 1.617}}, "largest_force_left_ev_angstrom": 0.042, "structure_from_learned_potential": {"lattice_angstrom": [[12.109, 0.0, 0.0], [0.0, 12.109, 0.0], [0.0, 0.0, 12.109]], "sites_fractional": [["O", 0.7412, 0.9471, 0.011], ["O", 0.3558, 0.1356, 0.7414], ["O", 0.4988, 0.0636, 0.31], ["O", 0.0194, 0.7446, 0.4572], ["O", 0.6359, 0.6616, 0.2543], ["O", 0.6447, 0.3646, 0.5514], ["O", 0.9564, 0.621, 0.7896], ["Si", 0.0342, 0.526, 0.741], ["O", 0.4619, 0.3647, 0.3059], ["O", 0.6036, 0.8661, 0.537], ["O", 0.5416, 0.4822, 0.7006], ["O", 0.4513, 0.124, 0.5356], ["O", 0.3601, 0.5941, 0.6604], ["O", 0.5549, 0.8866, 0.1996], ["Si", 0.4616, 0.7146, 0.9452], ["O", 0.356, 0.6623, 0.0106], ["Si", 0.1391, 0.6902, 0.4656], ["Si", 0.8578, 0.6539, 0.8766], ["O", 0.0273, 0.1592, 0.1025], ["O", 0.8572, 0.787, 0.9019], ["O", 0.2263, 0.9272, 0.0271], ["Si", 0.3823, 0.4146, 0.402], ["Si", 0.5143, 0.1778, 0.0313], ["Si", 0.8777, 0.6414, 0.1199], ["Si", 0.7347, 0.8728, 0.5792], ["O", 0.1271, 0.557, 0.4694], ["Si", 0.4714, 0.9878, 0.2037], ["O", 0.1465, 0.1514, 0.4559], ["O", 0.7489, 0.9991, 0.6167], ["Al", 0.9875, 0.8416, 0.18], ["Si", 0.0987, 0.3035, 0.8115], ["Si", 0.3435, 0.8514, 0.7838], ["O", 0.8262, 0.8525, 0.4842], ["O", 0.0542, 0.2628, 0.6935], ["O", 0.8128, 0.7604, 0.1126], ["O", 0.1776, 0.0541, 0.2066], ["Al", 0.544, 0.117, 0.4293], ["O", 0.1512, 0.5763, 0.7065], ["O", 0.8923, 0.5963, 0.9953], ["O", 0.4395, 0.2184, 0.9252], ["Si", 0.7251, 0.257, 0.5458], ["O", 0.9429, 0.1459, 0.5254], ["Al", 0.5558, 0.7469, 0.1749], ["O", 0.0598, 0.4309, 0.8286], ["O", 0.9179, 0.5087, 0.4226], ["Al", 0.3672, 0.6794, 0.3631], ["O", 0.0342, 0.2405, 0.9084], ["O", 0.9945, 0.0983, 0.3139], ["O", 0.7569, 0.5638, 0.5876], ["Si", 0.3244, 0.1975, 0.8572], ["Si", 0.9965, 0.1333, 0.9752], ["Si", 0.0796, 0.144, 0.221], ["Al", 0.9705, 0.2746, 0.5793], ["O", 0.9301, 0.8698, 0.3024], ["O", 0.3476, 0.9287, 0.212], ["O", 0.8383, 0.3305, 0.5275], ["O", 0.5003, 0.2759, 0.6853], ["Si", 0.4794, 0.5964, 0.7184], ["O", 0.1396, 0.8398, 0.1941], ["O", 0.2347, 0.2944, 0.827], ["Si", 0.0261, 0.0846, 0.4453], ["Si", 0.529, 0.3827, 0.6138], ["O", 0.2537, 0.947, 0.8122], ["O", 0.513, 0.2824, 0.1138], ["O", 0.0005, 0.6865, 0.1748], ["O", 0.4141, 0.8559, 0.6665], ["Si", 0.4967, 0.795, 0.5751], ["Al", 0.717, 0.6517, 0.6857], ["O", 0.2575, 0.1183, 0.9403], ["O", 0.2128, 0.7122, 0.3527], ["O", 0.8163, 0.555, 0.1964], ["O", 0.5541, 0.6882, 0.6484], ["O", 0.753, 0.7884, 0.6765], ["Si", 0.4645, 0.1485, 0.6656], ["O", 0.2732, 0.3362, 0.4121], ["Al", 0.1444, 0.6928, 0.218], ["O", 0.9903, 0.4704, 0.6242], ["Si", 0.2458, 0.6606, 0.6787], ["O", 0.619, 0.4587, 0.174], ["O", 0.3544, 0.5402, 0.3799], ["Si", 0.697, 0.0802, 0.7068], ["O", 0.9504, 0.9085, 0.0622], ["O", 0.7438, 0.6156, 0.8225], ["O", 0.6717, 0.1735, 0.4566], ["O", 0.8639, 0.1242, 0.9787], ["O", 0.4091, 0.4805, 0.1284], ["Si", 0.9475, 0.8567, 0.4311], ["O", 0.5584, 0.725, 0.0325], ["O", 0.6409, 0.1465, 0.9944], ["Si", 0.1966, 0.0023, 0.9207], ["O", 0.2639, 0.744, 0.7786], ["Si", 0.2271, 0.941, 0.1592], ["O", 0.4134, 0.6877, 0.22], ["O", 0.7365, 0.2024, 0.6673], ["O", 0.743, 0.0515, 0.8254], ["O", 0.2233, 0.594, 0.1602], ["O", 0.0654, 0.0304, 0.918], ["Si", 0.8372, 0.8544, 0.0154], ["Si", 0.6922, 0.5416, 0.2522], ["Si", 0.0221, 0.48, 0.4924], ["Si", 0.1593, 0.2733, 0.4007], ["O", 0.4315, 0.7533, 0.4675], ["Al", 0.7867, 0.4786, 0.4814], ["O", 0.0289, 0.9549, 0.4754], ["O", 0.4378, 0.405, 0.5221], ["O", 0.7008, 0.4829, 0.3688], ["O", 0.4284, 0.8318, 0.8857], ["O", 0.063, 0.3473, 0.4718], ["O", 0.5636, 0.0714, 0.7122], ["Si", 0.3515, 0.6006, 0.1285], ["Si", 0.502, 0.3968, 0.1804], ["O", 0.4668, 0.0691, 0.095], ["O", 0.128, 0.2602, 0.2709], ["Si", 0.7443, 0.0701, 0.9564], ["O", 0.2129, 0.7293, 0.5681], ["O", 0.4849, 0.6279, 0.8454]]}, "structure_after_r2scan": {"lattice_angstrom": [[11.885, 0.163, -0.037], [0.163, 12.427, -0.101], [-0.037, -0.101, 12.106]], "sites_fractional": [["O", 0.74, 0.9479, 0.0043], ["O", 0.3517, 0.1414, 0.7411], ["O", 0.4996, 0.0607, 0.3131], ["O", 0.0175, 0.7504, 0.4506], ["O", 0.6331, 0.6616, 0.2585], ["O", 0.6415, 0.3607, 0.5528], ["O", 0.9595, 0.621, 0.7911], ["Si", 0.0381, 0.5243, 0.7446], ["O", 0.4698, 0.3659, 0.3071], ["O", 0.6013, 0.8576, 0.5389], ["O", 0.5413, 0.4807, 0.7021], ["O", 0.4485, 0.1379, 0.5331], ["O", 0.364, 0.6017, 0.6604], ["O", 0.5579, 0.8863, 0.1985], ["Si", 0.4625, 0.7117, 0.9481], ["O", 0.3574, 0.6584, 0.0115], ["Si", 0.1354, 0.688, 0.4655], ["Si", 0.8582, 0.6559, 0.8766], ["O", 0.0258, 0.1607, 0.1007], ["O", 0.8572, 0.7859, 0.8999], ["O", 0.2239, 0.9297, 0.0249], ["Si", 0.3832, 0.4133, 0.4008], ["Si", 0.5137, 0.1782, 0.0359], ["Si", 0.8761, 0.6479, 0.1208], ["Si", 0.7353, 0.8705, 0.5751], ["O", 0.1248, 0.5582, 0.468], ["Si", 0.4742, 0.9887, 0.204], ["O", 0.1494, 0.1519, 0.4524], ["O", 0.744, 0.9944, 0.6134], ["Al", 0.9905, 0.8425, 0.1762], ["Si", 0.0936, 0.3048, 0.8157], ["Si", 0.341, 0.8464, 0.7865], ["O", 0.824, 0.8588, 0.475], ["O", 0.0551, 0.2661, 0.6947], ["O", 0.8096, 0.7654, 0.1103], ["O", 0.168, 0.0457, 0.2089], ["Al", 0.5432, 0.1235, 0.4278], ["O", 0.1598, 0.5691, 0.7171], ["O", 0.891, 0.6014, 0.9961], ["O", 0.4354, 0.2174, 0.9314], ["Si", 0.7262, 0.2561, 0.5444], ["O", 0.9457, 0.1485, 0.5282], ["Al", 0.5551, 0.7486, 0.1784], ["O", 0.0544, 0.4304, 0.8323], ["O", 0.9178, 0.5016, 0.4237], ["Al", 0.3689, 0.6715, 0.3645], ["O", 0.0255, 0.2419, 0.9075], ["O", 0.9877, 0.1051, 0.3147], ["O", 0.7585, 0.5579, 0.5912], ["Si", 0.3209, 0.1966, 0.8609], ["Si", 0.9937, 0.1364, 0.9732], ["Si", 0.0746, 0.1423, 0.2208], ["Al", 0.974, 0.2752, 0.578], ["O", 0.933, 0.8789, 0.2967], ["O", 0.3498, 0.9318, 0.2087], ["O", 0.8387, 0.3299, 0.5284], ["O", 0.495, 0.281, 0.6898], ["Si", 0.4848, 0.5965, 0.7202], ["O", 0.1456, 0.8355, 0.1905], ["O", 0.2304, 0.2944, 0.8371], ["Si", 0.0269, 0.0871, 0.4436], ["Si", 0.525, 0.3822, 0.6168], ["O", 0.2545, 0.9467, 0.8108], ["O", 0.5188, 0.2837, 0.1156], ["O", 0.0004, 0.6917, 0.1755], ["O", 0.413, 0.8466, 0.67], ["Si", 0.4971, 0.7868, 0.5779], ["Al", 0.7222, 0.6548, 0.6816], ["O", 0.2565, 0.1154, 0.9392], ["O", 0.2132, 0.7081, 0.3553], ["O", 0.8181, 0.5638, 0.1979], ["O", 0.5608, 0.6845, 0.6514], ["O", 0.7648, 0.7847, 0.6663], ["Si", 0.4605, 0.1575, 0.6647], ["O", 0.2755, 0.3342, 0.4032], ["Al", 0.1468, 0.6935, 0.2184], ["O", 0.9969, 0.4723, 0.6254], ["Si", 0.2433, 0.6596, 0.684], ["O", 0.6251, 0.4594, 0.1751], ["O", 0.3548, 0.5362, 0.3779], ["Si", 0.697, 0.0804, 0.7019], ["O", 0.9524, 0.9043, 0.0574], ["O", 0.7427, 0.6226, 0.82], ["O", 0.6733, 0.1767, 0.452], ["O", 0.8603, 0.123, 0.9784], ["O", 0.4131, 0.4804, 0.13], ["Si", 0.9483, 0.864, 0.4252], ["O", 0.5603, 0.723, 0.0367], ["O", 0.6387, 0.1437, 0.9921], ["Si", 0.1959, 0.0032, 0.9189], ["O", 0.2577, 0.7452, 0.7823], ["Si", 0.226, 0.9388, 0.1575], ["O", 0.4123, 0.686, 0.2214], ["O", 0.7386, 0.1974, 0.6624], ["O", 0.744, 0.0508, 0.8204], ["O", 0.2233, 0.5926, 0.1598], ["O", 0.0624, 0.0343, 0.9142], ["Si", 0.8363, 0.8544, 0.0126], ["Si", 0.6936, 0.5445, 0.2544], ["Si", 0.0256, 0.4777, 0.4936], ["Si", 0.1618, 0.2702, 0.3976], ["O", 0.4312, 0.7427, 0.4712], ["Al", 0.7863, 0.4748, 0.4835], ["O", 0.0295, 0.9598, 0.4709], ["O", 0.4313, 0.4047, 0.5249], ["O", 0.7002, 0.4871, 0.3703], ["O", 0.426, 0.8259, 0.89], ["O", 0.0676, 0.3462, 0.4733], ["O", 0.5612, 0.0786, 0.7082], ["Si", 0.3535, 0.5986, 0.1288], ["Si", 0.5083, 0.3973, 0.1816], ["O", 0.4689, 0.0735, 0.1006], ["O", 0.1273, 0.2543, 0.2688], ["Si", 0.7428, 0.0676, 0.9518], ["O", 0.2019, 0.7237, 0.5747], ["O", 0.4895, 0.6278, 0.8472]]}, "run_times": ["r²SCAN and HSE06 on the channel's crystal in our DFT code (8 atoms): 26 s on 16 vCPUs (Intel Xeon).", "melt, quench and vibrations of the glass with PET-MAD, 6 runs (116 atoms): 2,184 to 2,346 s each on 4 vCPUs (AMD EPYC).", "r²SCAN relaxation of the glass in our DFT code, 6 runs (116 atoms): 107 to 225 s each on 16 vCPUs (AMD EPYC, Intel Xeon).", "levels of the glass in our DFT code, once with HSE06 and twice with dielectric-dependent PBE0, 6 runs (116 atoms): 189 to 423 s each on 16 vCPUs (AMD EPYC).", "melt and quench of the insulator on the channel with PET-MAD, 10 runs (220 atoms): 942 to 1,181 s each on 16 vCPUs (AMD EPYC).", "r²SCAN relaxation of the stack in our DFT code, 10 runs (220 atoms): 77 to 316 s each on 16 vCPUs (AMD EPYC, Intel Xeon)."]}